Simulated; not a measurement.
{"formula": "BaIr2Zn2B", "space_group": "P4/mmm", "property": "Bader charges", "method": {"name": "r²SCAN, with Bader's analysis of the density", "program": "our DFT code", "known_error": "In our tests on over 100 crystals, our DFT code's and VASP's mean charges of an element differed by 0.01 e in the median, and by about 0.3 e at most, in perchlorates, where our DFT code's match a calculation with all the electrons."}, "notes": ["A Bader charge is not an oxidation state: in a salt it's usually smaller, and in an alloy it also counts how the atoms share the space.", "Our own script averages the atoms' charges, and gives any maximum of the density on a bond between two like atoms of a non-metal or metalloid to those atoms.", "Electrons between the atoms, as in an electride, count as an atom's unless the density has a maximum there.", "The values leave out spin–orbit coupling."], "structure": {"cell": {"a": 4.174, "c": 6.075}, "sites": [["Ba", "1a", 0, 0, 0], ["Ir", "2e", 0, 0.5, 0.5], ["Zn", "2h", 0.5, 0.5, 0.2388], ["B", "1b", 0, 0, 0.5]], "relaxed_in": "r²SCAN", "starting_structure": "a calculated one from the Alexandria database"}, "values": {"mean_charges_e": {"Ba": 1.22, "Ir": -0.67, "Zn": 0.09, "B": -0.07}, "mean_basin_volumes_Å3": {"Ba": 24.5, "Ir": 20.3, "Zn": 16.2, "B": 8.2}}, "ground_state": {"method": "r²SCAN", "program": "our DFT code", "energy_above_hull_meV_per_atom": 3, "magnetic_order": "none"}, "run_times": {"this_property": ["Our DFT code, r²SCAN single point with Bader charges (6 atoms, 810 k-points): 23 s on 4 vCPUs (AMD EPYC)."]}}